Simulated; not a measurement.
{"subject": "Diffusion of one Mo adatom on one layer of pseudomorphic W on Ta(110)", "series": ["Adatoms on one layer of pseudomorphic W on Ta(110), in which the adatom changes", "Mo adatoms on Ta(110), with a pseudomorphic cap beneath them, in which the cap changes"], "substrate": "The cell has Ta₄₈W₁₆ and one adatom, in 11.41 × 11.41 Å at 109°, and is 22.5 Å high. It was cut from the bcc crystal (a = 3.294 Å in r²SCAN+rVV10), with close-packed rows along x, and its lowest 32 atoms are held. The added element's arrangement is a chosen model, begun on the sites that continue the metal's own stacking, and wasn't compared with others, such as mixed, clustered or misfitted ones. The clean slab was relaxed in each semilocal method, also from one random shake, which found nothing lower by over 0.02 eV. No other reconstruction was tried, whatever the real face does.", "method": {"r²SCAN+rVV10": "Plane-wave PAW in the DFT code, with a cutoff of 450 eV (the middle of a smooth one), 3 × 3 k-points centred on Γ, Gaussian smearing of 0.15 eV extrapolated to zero, and a dipole correction. Sites and saddles were run without spin, unless a test of each found a lower magnetic state. Each site and saddle is converged to 0.03 eV/Å on DFT's own forces, and each saddle's DFT curvature along its path is negative or nearly zero, unless a doubt says otherwise. Forces had an SCF tolerance of 1e-6 eV an atom, which is looser than the default. Each energy had the default, and the program's search for lower electronic states.", "PBEsol": "Converged in the same way at its own lattice constant (-0.4%), with a cutoff of 420 eV. Its points began at r²SCAN+rVV10's, and it had no search of its own for other sites or paths.", "RPBE": "Converged in the same way at its own lattice constant (+1.4%), with a cutoff of 420 eV. Its points began at r²SCAN+rVV10's, and it had no search of its own for other sites or paths.", "search": "The learned potential PET-MAD-S v1.6.0 and then PET-OMat-S v1.0.0, corrected to this case's 19 r²SCAN+rVV10 points, proposed the structures. From 6 unlike places it found 2 sites and traced 5 paths between sites, and 4 exchanges with one surface atom, of which DFT followed the lowest if it came within about 0.6 eV of the hops. Every energy here is DFT's, but which sites a saddle joins, and the stability of each point in other directions, rest on that corrected potential. An exchange that DFT didn't follow can still end far below the adatom's lowest site.", "left_out": "The energies have no zero-point or thermal part, and no spin–orbit coupling. The cell is neutral, and the surface has no defects but those named."}, "known_errors": ["No measurement on a strained, capped, alloyed or partly covered metal was compared. Against 87 measured barriers on flat faces, mostly of metals, r²SCAN+rVV10's median error is 26% (0.08 eV), more often too high than too low, which misses our mark of 20%. Between cases that share an adatom or a substrate and differ by over 0.1 eV, it has the right order in 169 of 186 pairs, with a mean error of 47% of the mean difference. The measurements have errors too, and those of different laboratories sometimes differ severalfold. On the 67 that all three have, the median errors are 25% in r²SCAN+rVV10, 26% in PBEsol and 19% in RPBE.", "Against 26 measured adsorption energies of metal atoms, nearly all on metals, r²SCAN+rVV10's median error is 26% (0.53 eV; always guessing the measured median gives 15%), and it binds too strongly in 21. That misses our mark of 10%.", "A harder search from other starts, begun on another potential, was made for 24 random cases of this sort. It changed none of 31 barriers by over 0.03 eV, and 2 more had a value in only one of the searches. Rearranged structures are only met by chance, and it met one over 0.1 eV below the usual search's lowest in 1 of those cases. In one its lowest site was 1.6 eV (20%) higher.", "In 15 random cases on flat metals, two more layers with a finer k-mesh and more vacuum changed barriers by a mean of 0.01 eV (2% of their mean size) and at most 0.03 eV, and adsorption energies by a mean of 0.04 eV (1% or less of their mean size) and at most 0.14 eV. In 1 case the larger cell gave no barrier. In one more the two cells' lowest sites were unlike structures, 2.8 eV apart.", "In 11 random cases on flat metals, a wider cell changed barriers by a mean of 0.01 eV (3% of their mean size) and at most 0.07 eV, and adsorption energies by a mean of 0.04 eV (1% of their mean size) and at most 0.11 eV. In one more the two cells' lowest sites were unlike structures, 1.1 eV apart."], "meanings": "An adsorption energy is from the clean slab and the free atom, and is negative where the atom binds. A barrier for hopping is the highest saddle on the lowest route that was found from the adatom's lowest site to a copy of it, less that site's energy. A structure counts as rearranged, and not as a site, if an atom of the slab has left its place, or if the adatom lies over 2 Å below where it would touch the slab from above (by covalent radii).", "energies_eV": {"barrier for hopping, in the easiest direction": {"r²SCAN+rVV10": 0.95, "PBEsol": 0.974, "RPBE": 0.899}, "adsorption energy": {"r²SCAN+rVV10": -5.183, "PBEsol": -6.2, "RPBE": -5.003}}, "agreement_between_methods": ["The barrier for hopping spans 0.075 eV among these 3 methods, or 8% of their mean size.", "The adsorption energy spans 1.197 eV among these 3 methods, or 22% of their mean size.", "They agree on the sign of each energy that more than one of them gives."], "rates_per_second": {"about": "At 25, 100, 250 and 400 °C, for crossing one copy of that saddle from the site that its barrier counts from, by transition-state theory with no tunnelling or recrossing. Every method takes r²SCAN+rVV10's prefactors, which treat the adatom alone, on a held slab, as a quantum harmonic oscillator. The prefactors haven't been checked against measurements, and an error of 0.1 eV in a barrier changes a rate 49-fold at 25 °C and 5.6-fold at 400 °C.", "hopping, in the easiest direction": {"prefactor": "3.6e12, 3.6e12, 3.6e12, 3.6e12 (from vibrations of 3.6, 5.5 and 5.8 THz at the site, and 4.3 and 7.3 THz across the saddle)", "r²SCAN+rVV10": "3.1e-4, 5.3e-1, 2.5e3, 2.8e5", "PBEsol": "1.2e-4, 2.5e-1, 1.5e3, 1.8e5", "RPBE": "2.3e-3, 2.6e0, 7.8e3, 6.7e5", "fastest_over_slowest": "19, 10, 5.3, 3.6"}}, "routes_in_r²SCAN+rVV10": {"barrier for hopping, in the easiest direction": "Routes of this height span the whole plane. On the corrected potential one of them has 1 move, of 2.9 Å, and advances by (2.9, 0.0) Å."}, "sites_and_saddles_in_r²SCAN+rVV10": {"lowest site": {"place": "a long bridge (the lattice's own site)", "nearest_neighbours_A": "1 W at 2.43, 1 W at 2.44, 2 W at 2.66", "height_over_the_clean_slab's_outermost_atom_A": 1.34, "most_displaced_atom_of_the_slab": "W, by 0.40 Å", "adatom's_Bader_charge_e": -0.27, "adatom's_Hirshfeld_moment_muB": 0.0, "change_in_the_work_function_eV": -0.32, "atoms_around_the_adatom_A": "Mo 0.00 0.00 0.00; W 1.18 1.67 -1.32; W -1.18 -1.67 -1.32; W 1.89 -1.34 -1.29; W -1.90 1.34 -1.29; Ta 0.00 0.00 -3.27"}, "saddle of the hop": {"energy_over_the_lowest_site_eV": 0.95, "place": "a short bridge", "nearest_neighbours_A": "2 W at 2.37", "height_over_the_clean_slab's_outermost_atom_A": 1.81, "most_displaced_atom_of_the_slab": "W, by 0.14 Å", "adatom's_Bader_charge_e": -0.05, "adatom's_Hirshfeld_moment_muB": 0.0, "change_in_the_work_function_eV": -0.45, "adatom's_rough_share_of_the_motion_along_the_path": 0.93, "atoms_around_the_adatom_A": "Mo 0.00 0.00 0.00; W -1.52 0.01 -1.81; W 1.53 -0.01 -1.81; W 0.46 2.58 -1.73; W -0.45 -2.59 -1.73; W -2.41 2.69 -1.78; W 2.41 -2.69 -1.78; Ta -0.45 1.36 -3.93; Ta 0.45 -1.36 -3.93"}, "other site 1": {"energy_over_the_lowest_site_eV": 0.114, "place": "a long bridge (the lattice's own site)", "nearest_neighbours_A": "2 W at 2.41, 2 W at 2.83", "height_over_the_clean_slab's_outermost_atom_A": 1.7, "most_displaced_atom_of_the_slab": "W, by 0.09 Å", "adatom's_Bader_charge_e": -0.14, "adatom's_Hirshfeld_moment_muB": 0.0, "change_in_the_work_function_eV": -0.45, "atoms_around_the_adatom_A": "Mo 0.00 0.00 0.00; W -0.98 -1.38 -1.72; W 0.98 1.38 -1.72; W 1.90 -1.34 -1.60; W -1.91 1.35 -1.60; Ta 0.00 0.00 -3.87"}}, "clean_surface": {"work_function_eV": {"r²SCAN+rVV10": 4.83, "PBEsol": 4.79, "RPBE": 4.54}, "top_layer's_d_band_centre_from_the_Fermi_level_eV": {"r²SCAN+rVV10": {"W": 0.43}}}, "free_atom": {"moment_muB": {"r²SCAN+rVV10": 6.0, "PBEsol": 6.0, "RPBE": 6.0}}, "run_times": ["r²SCAN+rVV10 relaxation of a bulk metal in the DFT code (1 atoms): 12 s on 8 vCPUs (AMD EPYC).", "r²SCAN+rVV10 relaxation of a clean slab (64 atoms): 680 s on 16 vCPUs (AMD EPYC).", "search for sites and paths on the learned potential PET-MAD-S v1.6.0 (65 atoms): 173 s on 8 vCPUs (AMD EPYC).", "r²SCAN+rVV10 single points that steer the search in the DFT code, 4 runs (65 atoms): 67 to 2,764 s each on 16 vCPUs (AMD EPYC, Intel Xeon).", "search for sites and paths on the learned potential PET-OMat-S v1.0.0, corrected to the DFT points so far, 2 runs (65 atoms): 191 to 211 s each on 8 vCPUs (AMD EPYC).", "r²SCAN+rVV10 points that settle a minimum, and its search for lower states, in the DFT code, 2 runs (65 atoms): 1,697 to 3,355 s each on 16 vCPUs (Intel Xeon, Intel Xeon 6975P-C).", "r²SCAN+rVV10 points that settle a saddle, and its search for lower states, in the DFT code (65 atoms): 1,055 s on 16 vCPUs (AMD EPYC).", "r²SCAN+rVV10 single point of a clean slab, with the search for lower states, in the DFT code (64 atoms): 1,099 s on 16 vCPUs (Intel Xeon).", "r²SCAN+rVV10 states of a free atom in the DFT code (1 atoms): 25 s on 8 vCPUs (AMD EPYC).", "r²SCAN+rVV10 single points for the adatom's vibrations in the DFT code, 2 runs (65 atoms): 532 to 549 s each on 16 vCPUs (AMD EPYC).", "PBEsol relaxation of a bulk metal in the DFT code (1 atoms): 8 s on 8 vCPUs (AMD EPYC).", "PBEsol relaxation of a clean slab, 2 runs (64 atoms): 30 to 400 s each on 16 vCPUs (AMD EPYC).", "PBEsol single point of a clean slab, with the search for lower states, in the DFT code (64 atoms): 2,196 s on 16 vCPUs (Intel Xeon).", "PBEsol states of a free atom in the DFT code (1 atoms): 10 s on 8 vCPUs (AMD EPYC).", "PBEsol points that settle a minimum, and its search for lower states, in the DFT code, 2 runs (65 atoms): 343 to 603 s each on 16 vCPUs (AMD EPYC).", "PBEsol points that settle a saddle, and its search for lower states, in the DFT code (65 atoms): 630 s on 16 vCPUs (AMD EPYC).", "RPBE relaxation of a bulk metal in the DFT code (1 atoms): 9 s on 8 vCPUs (AMD EPYC).", "RPBE relaxation of a clean slab, 2 runs (64 atoms): 34 to 416 s each on 16 vCPUs (AMD EPYC).", "RPBE single point of a clean slab, with the search for lower states, in the DFT code (64 atoms): 494 s on 16 vCPUs (AMD EPYC).", "RPBE states of a free atom in the DFT code (1 atoms): 9 s on 8 vCPUs (AMD EPYC).", "RPBE points that settle a minimum, and its search for lower states, in the DFT code, 2 runs (65 atoms): 647 to 986 s each on 16 vCPUs (AMD EPYC, Intel Xeon Platinum 8488C).", "RPBE points that settle a saddle, and its search for lower states, in the DFT code (65 atoms): 572 s on 16 vCPUs (AMD EPYC)."]}